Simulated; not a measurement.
{"material": "amorphous SiO₂/largely crystalline HfO₂ with an oxide layer of 75% Dy and 25% Y", "family": "dipole layers between amorphous silica and largely crystalline hafnia", "design": {"dopant": "Y", "codopant": "Dy", "share": 75}, "added_cations_1e14_per_cm2": {"Dy": 5.44, "Y": 1.81}, "method": "Learned potentials made this structure. NEP89 quenched the two films, and PET-MAD relaxed them, and then, with every mass set to 25 u, melted the middle of the stack at 5000 K, held it at 3200 K for 4.5 ps, cooled it to 1400 K in 9 ps and then to 100 K, and relaxed it. r²SCAN in our DFT code at 500 eV (PAW, Γ point, dipole correction) then relaxed it for up to 12 steps, towards 0.12 eV/Å. Atoms tagged 0 stayed where the potentials put them, and those tagged 2 moved as one body. The undoped stacks' and crystalline oxides' values were calculated beforehand in our DFT code, with the same PAW files. A threshold shift is the vacuum step of a blank, which is the same stack with a layer of HfO₂, less this stack's. The learned potential is poor for open 4f shells, so it melted Y in place of Dy, and only the DFT relaxation tells the two apart. There Dy is trivalent, with its 4f electrons held in the core, so their levels are left out of the gap.", "check_against_measurements": "This method missed its check: for six elements, differences between mean shifts were 0.32 V off, where 0.25 was allowed and predicting no change gives 0.44. That supports a large change's direction, and not its size. The other quantities are unchecked. Measured with Dy alone, in other stacks: about −0.25 V from a 1 nm cap, of which an unknown share reached the interface (Van Elshocht et al., Journal of Vacuum Science and Technology B 27, 209, 2009). Measured with Y alone, in other stacks: −0.14 V for 0.1 nm of its oxide, and −0.22 V for 0.7 nm (Zheng et al., IEEE Transactions on Electron Devices, 2022).", "limits": "There is no silicon channel, gate metal or fixed charge, and the layer was put at the interface by hand. The potentials have no explicit long-range electrostatics. PET-MAD's energies favour large dipoles more than r²SCAN's do, so it probably exaggerates differences between layers. The slab's free faces can set its gap. The melt's height is fixed by an assumed volume for each oxide, which the added thickness mostly repeats.", "note": "This is one small glass. Its step scatters from glass to glass by 0.6 to 1.2 V, depending on the layer, so only the mean of many is a prediction. A state's shares are as our DFT code divides it among the atoms, and another division would give other shares.", "caution": "Some of these results are doubtful; see the notes after them.", "zero_of_the_shifts": "The blank only adds HfO₂ to HfO₂, which should shift nothing, yet its vacuum step lies 0.26 ± 0.05 V from that of the stack with no layer, for an unknown cause. So the zero of these shifts is unsure by about that much, and those from the blank were mostly more negative than the measured ones.", "threshold_shift_of_all_cells_V": {"mean": -0.321, "standard_error": 0.068, "cells": 128, "mean_from_the_stack_with_no_layer": -0.056}, "r2SCAN": {"vacuum_step_hafnia_less_silica_eV": -0.512, "slab_gap_eV": 3.941, "highest_filled_state_shares": {"O": 0.93, "Si": 0.01, "Hf": 0.02, "Dy": 0.02, "Y": 0.02}, "lowest_empty_state_shares": {"O": 0.4, "Si": 0.0, "Hf": 0.6, "Dy": 0.0, "Y": 0.0}, "threshold_shift_V": -1.317, "largest_force_left_eV_per_angstrom": 0.269, "dopants": {"Dy": {"effective_coordination_number": 5.18, "oxygen_bond_angstrom": 2.258, "share_of_its_oxygens_on_Si": 0.48, "share_of_its_oxygens_on_Hf": 0.52}, "Y": {"effective_coordination_number": 5.78, "oxygen_bond_angstrom": 2.272, "share_of_its_oxygens_on_Si": 0.42, "share_of_its_oxygens_on_Hf": 0.42}}, "Si_O_Si_bridges": 42, "oxygens_on_one_Si": 12, "O_O_bonds": 0}, "structure_from_the_learned_potentials": {"cell_angstrom": [10.5, 10.5, 29.0], "elements": "O O Si O O Si O O O O Si Si O Si O O Si Si Si O Si O O O Si Si O O O O Si Si O O O O Si O O O O O Si O Si Si O Si O O O O Si O O O O O O O O Si O Si Si Si O O Si O O O O O Hf O O O O O O Hf Hf Hf Hf O Hf Hf O O O O O O O Hf O Hf O O O O O O Hf O Hf Hf O O Hf O Hf O O O O O Hf Hf Hf O O Hf O O O Hf O O O Hf Hf O O Hf O O O O Hf Hf O O O O Dy Dy O Y O O O O Dy O Y O O Dy Dy O O Dy", "tags": "10011100110111100111001010010100011010000001010000110001011001111111010121122121211112211111222221211221122211222122111111112222111221221211222211111111111111111111", "positions_angstrom": [[8.65, 5.314, 13.145], [4.109, 6.675, 7.295], [1.584, 4.051, 7.818], [8.814, 9.658, 12.189], [6.633, 5.025, 11.41], [1.532, 4.923, 10.991], [2.352, 7.379, 5.542], [8.678, 5.124, 7.435], [0.036, 9.071, 10.029], [8.736, 3.377, 9.511], [1.629, 8.667, 6.262], [7.035, 5.336, 13.019], [10.261, 7.406, 13.337], [1.55, 8.973, 9.431], [6.208, 0.21, 12.612], [1.655, 8.47, 7.889], [7.398, 9.168, 8.351], [1.81, 0.238, 14.807], [5.623, 1.056, 11.381], [3.237, 2.176, 9.745], [3.836, 0.393, 6.12], [2.869, 3.189, 7.35], [3.864, 8.064, 12.734], [0.127, 3.354, 7.654], [3.451, 7.304, 11.405], [7.943, 5.652, 6.071], [7.91, 9.407, 5.251], [0.086, 5.412, 11.444], [6.96, 10.434, 7.431], [2.544, 8.076, 10.311], [5.672, 6.67, 7.715], [6.789, 10.482, 5.81], [5.194, 10.15, 5.57], [2.184, 10.451, 9.5], [1.181, 10.256, 13.362], [5.534, 3.272, 6.476], [9.542, 6.411, 12.307], [0.074, 8.82, 5.774], [6.182, 8.06, 8.41], [6.534, 6.389, 6.384], [7.602, 4.289, 5.199], [2.514, 9.981, 5.868], [3.943, 3.288, 6.121], [4.844, 0.185, 10.218], [9.007, 8.393, 5.977], [3.558, 3.046, 11.046], [3.984, 0.674, 7.726], [2.973, 6.073, 6.289], [8.116, 2.613, 7.102], [3.692, 1.853, 5.366], [8.974, 2.722, 12.099], [1.639, 4.549, 9.411], [9.042, 3.619, 7.95], [3.614, 4.779, 5.467], [7.008, 1.477, 5.166], [4.332, 4.326, 10.49], [8.846, 6.849, 5.424], [2.605, 5.947, 11.64], [6.887, 1.877, 10.721], [8.65, 8.45, 7.575], [5.913, 5.393, 8.683], [3.585, 0.692, 9.27], [4.529, 2.143, 11.985], [8.492, 2.258, 10.647], [9.251, 9.848, 10.661], [5.524, 5.382, 10.305], [8.47, 7.169, 11.345], [4.93, 6.89, 10.69], [7.038, 2.917, 5.936], [7.808, 9.49, 9.874], [1.665, 5.462, 7.04], [2.086, 3.468, 11.705], [0.465, 5.964, 23.828], [10.065, 6.074, 20.065], [1.097, 4.519, 19.426], [8.105, 7.705, 21.819], [5.385, 0.71, 22.014], [2.485, 4.446, 17.933], [8.15, 2.453, 23.773], [1.939, 9.489, 19.601], [0.46, 2.464, 23.833], [1.915, 9.453, 17.471], [0.845, 7.835, 19.983], [8.609, 5.647, 18.389], [3.792, 6.143, 18.124], [0.458, 9.466, 23.834], [6.858, 4.204, 23.401], [6.244, 7.558, 20.001], [6.861, 2.0, 15.731], [9.974, 2.303, 20.214], [7.871, 7.787, 18.596], [4.724, 6.079, 20.174], [8.105, 4.202, 21.815], [8.15, 9.45, 23.779], [5.385, 4.21, 22.011], [1.607, 7.715, 23.405], [0.135, 0.712, 22.017], [1.028, 0.939, 19.79], [2.855, 7.721, 21.818], [4.612, 2.488, 20.149], [4.958, 4.358, 18.257], [8.105, 0.701, 21.821], [5.385, 7.713, 22.013], [7.598, 0.217, 18.614], [3.539, 2.588, 18.217], [0.133, 7.714, 22.018], [4.27, 2.46, 22.3], [6.856, 7.705, 23.404], [0.303, 8.197, 18.034], [7.285, 5.76, 19.938], [1.605, 0.714, 23.408], [8.155, 5.949, 23.774], [9.521, 2.459, 22.302], [4.977, 0.918, 18.157], [5.709, 2.458, 23.828], [2.901, 9.466, 23.778], [2.943, 7.796, 17.042], [7.158, 2.408, 20.019], [6.133, 4.095, 19.856], [6.769, 7.687, 16.678], [9.087, 9.422, 18.162], [10.31, 0.567, 18.205], [7.451, 3.999, 18.113], [6.013, 0.758, 19.799], [2.856, 4.212, 21.815], [2.906, 5.965, 23.769], [2.903, 2.468, 23.776], [9.523, 5.958, 22.302], [2.361, 0.899, 18.005], [5.393, 7.58, 18.215], [10.084, 4.258, 18.163], [9.519, 9.461, 22.305], [6.854, 0.705, 23.405], [5.406, 9.4, 20.317], [5.712, 5.958, 23.825], [4.273, 5.961, 22.296], [4.92, 6.192, 16.139], [0.135, 4.209, 22.017], [2.114, 6.364, 19.428], [1.948, 2.705, 19.717], [1.61, 4.212, 23.403], [4.268, 9.462, 22.303], [5.708, 9.458, 23.831], [2.856, 0.719, 21.821], [9.797, 9.31, 20.22], [0.784, 9.905, 15.845], [4.008, 7.869, 14.956], [6.792, 8.343, 11.936], [9.341, 1.046, 14.226], [7.523, 1.97, 13.709], [3.207, 10.092, 15.39], [8.432, 8.922, 16.271], [9.453, 0.946, 10.317], [1.721, 1.83, 14.705], [9.742, 9.296, 14.291], [5.708, 8.98, 15.545], [6.021, 4.122, 16.187], [6.444, 6.806, 13.412], [7.778, 5.994, 16.558], [5.162, 0.703, 16.057], [8.749, 2.231, 18.463], [4.257, 2.687, 16.336], [6.528, 4.101, 13.938], [0.401, 1.835, 13.011]]}, "structure_after_r2SCAN": {"cell_angstrom": [10.5, 10.5, 29.0], "elements": "O O Si O O Si O O O O Si Si O Si O O Si Si Si O Si O O O Si Si O O O O Si Si O O O O Si O O O O O Si O Si Si O Si O O O O Si O O O O O O O O Si O Si Si Si O O Si O O O O O Hf O O O O O O Hf Hf Hf Hf O Hf Hf O O O O O O O Hf O Hf O O O O O O Hf O Hf Hf O O Hf O Hf O O O O O Hf Hf Hf O O Hf O O O Hf O O O Hf Hf O O Hf O O O O Hf Hf O O O O Dy Dy O Y O O O O Dy O Y O O Dy Dy O O Dy", "tags": "10011100110111100111001010010100011010000001010000110001011001111111010121122121211112211111222221211221122211222122111111112222111221221211222211111111111111111111", "positions_angstrom": [[8.793, 5.14, 13.041], [4.109, 6.675, 7.295], [1.584, 4.051, 7.818], [8.976, 9.947, 12.108], [6.887, 4.861, 11.161], [1.599, 4.899, 10.966], [2.352, 7.379, 5.542], [8.678, 5.124, 7.435], [0.102, 8.998, 10.056], [8.705, 3.379, 9.494], [1.629, 8.667, 6.262], [7.204, 4.937, 12.79], [10.616, 7.142, 13.265], [1.613, 8.928, 9.444], [6.166, 0.049, 12.688], [1.655, 8.47, 7.889], [7.398, 9.168, 8.351], [2.352, -0.252, 14.38], [5.721, 0.992, 11.453], [3.268, 2.146, 9.754], [3.836, 0.393, 6.12], [2.869, 3.189, 7.35], [4.098, 8.008, 12.588], [0.127, 3.354, 7.654], [3.562, 7.227, 11.308], [7.943, 5.652, 6.071], [7.91, 9.407, 5.251], [0.122, 5.418, 11.257], [6.96, 10.434, 7.431], [2.639, 7.952, 10.209], [5.672, 6.67, 7.715], [6.789, 10.482, 5.81], [5.194, 10.15, 5.57], [2.301, 10.376, 9.582], [1.604, 10.023, 12.922], [5.534, 3.272, 6.476], [9.656, 6.312, 12.306], [0.074, 8.82, 5.774], [6.182, 8.06, 8.41], [6.534, 6.389, 6.384], [7.602, 4.289, 5.199], [2.514, 9.981, 5.868], [3.943, 3.288, 6.121], [4.989, 0.224, 10.181], [9.007, 8.393, 5.977], [3.651, 3.004, 11.045], [3.984, 0.674, 7.726], [2.973, 6.073, 6.289], [8.116, 2.613, 7.102], [3.692, 1.853, 5.366], [9.512, 2.471, 11.871], [1.735, 4.509, 9.398], [9.042, 3.619, 7.95], [3.614, 4.779, 5.467], [7.008, 1.477, 5.166], [4.443, 4.272, 10.519], [8.846, 6.849, 5.424], [2.682, 5.909, 11.64], [7.125, 1.749, 10.989], [8.65, 8.45, 7.575], [5.913, 5.393, 8.683], [3.666, 0.667, 9.293], [4.6, 2.08, 11.974], [8.701, 2.147, 10.531], [9.274, 9.841, 10.533], [5.638, 5.306, 10.274], [8.488, 7.276, 11.695], [5.053, 6.791, 10.676], [7.038, 2.917, 5.936], [7.819, 9.364, 9.887], [1.665, 5.462, 7.04], [2.189, 3.466, 11.704], [0.902, 5.422, 23.205], [10.44, 5.508, 19.486], [1.441, 3.866, 18.897], [8.542, 7.163, 21.197], [5.822, 0.168, 21.392], [2.862, 3.799, 17.407], [8.587, 1.911, 23.151], [2.363, 8.916, 19.083], [0.897, 1.922, 23.21], [2.388, 8.92, 16.971], [1.304, 7.23, 19.395], [9.044, 5.138, 17.809], [4.138, 5.467, 17.571], [0.895, 8.925, 23.212], [7.295, 3.663, 22.778], [6.621, 7.025, 19.308], [7.367, 1.507, 15.4], [10.452, 1.855, 19.571], [8.354, 7.286, 18.006], [5.125, 5.591, 19.535], [8.542, 3.66, 21.193], [8.587, 8.908, 23.157], [5.822, 3.668, 21.388], [2.044, 7.173, 22.783], [0.572, 0.17, 21.394], [1.493, 0.4, 19.26], [3.292, 7.179, 21.196], [5.099, 1.897, 19.569], [5.37, 3.734, 17.769], [8.542, 0.16, 21.198], [5.822, 7.171, 21.39], [8.072, -0.326, 18.062], [3.984, 2.015, 17.692], [0.57, 7.172, 21.396], [4.706, 1.918, 21.678], [7.293, 7.163, 22.781], [0.757, 7.643, 17.468], [7.698, 5.261, 19.347], [2.042, 0.173, 22.786], [8.592, 5.407, 23.152], [9.958, 1.917, 21.68], [5.458, 0.338, 17.535], [6.146, 1.916, 23.205], [3.338, 8.924, 23.156], [3.394, 7.245, 16.646], [7.646, 1.858, 19.378], [6.631, 3.538, 19.299], [7.415, 7.297, 16.073], [9.598, 8.942, 17.69], [10.791, 0.06, 17.651], [7.888, 3.53, 17.537], [6.466, 0.211, 19.192], [3.293, 3.671, 21.192], [3.343, 5.423, 23.147], [3.34, 1.926, 23.154], [9.96, 5.417, 21.679], [2.838, 0.329, 17.534], [5.908, 6.972, 17.437], [10.494, 3.736, 17.539], [9.956, 8.92, 21.683], [7.291, 0.163, 22.783], [5.794, 8.851, 19.661], [6.149, 5.416, 23.202], [4.71, 5.42, 21.674], [4.864, 5.278, 15.637], [0.572, 3.668, 21.394], [2.469, 5.694, 18.909], [2.442, 2.131, 19.225], [2.047, 3.67, 22.781], [4.705, 8.92, 21.681], [6.145, 8.916, 23.209], [3.293, 0.177, 21.199], [10.25, 8.772, 19.638], [1.264, 9.45, 15.365], [4.412, 7.148, 14.654], [6.614, 8.181, 12.318], [9.958, 0.953, 14.177], [8.09, 1.536, 13.403], [3.668, 9.472, 15.002], [8.93, 8.58, 15.737], [9.419, 0.838, 9.845], [2.433, 1.339, 14.446], [10.157, 9.132, 13.913], [6.272, 8.4, 14.712], [6.364, 3.568, 15.731], [6.304, 6.201, 13.306], [8.182, 5.538, 15.957], [5.608, 0.232, 15.41], [9.175, 1.722, 17.78], [4.695, 2.121, 15.788], [6.881, 3.537, 13.512], [0.96, 1.686, 12.934]]}, "notes_on_the_results": {"known_limit": "Where our DFT code holds a lanthanide's 4f shell in the core, it uses pslibrary's PAW files with an added f projector. That projector was set by agreement with VASP, so a repeat in VASP isn't wholly independent. "}, "run_times": ["melt and quench of 2 cells with the learned potential PET-MAD, 64 runs (164 atoms): 2,912 to 4,964 s each on 4 vCPUs (AMD EPYC, Intel Xeon).", "r²SCAN relaxation in our DFT code, 128 runs (164 atoms): 131 to 1,145 s each on 16 vCPUs (AMD EPYC, Intel Xeon).", "HSE06 single point in our DFT code, 4 runs (164 atoms): 548 to 1,209 s each on 16 vCPUs (AMD EPYC, Intel Xeon)."]}